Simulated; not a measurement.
{"formula": "Cu3Al", "space_group": "Pm-3m", "property": "orbital make-up of the electronic states", "method": {"name": "r²SCAN, with Löwdin's projections of the states", "program": "our DFT code", "known_error": "In our tests on 61 crystals, our DFT code and VASP agreed within 0.05 eV on a centre and 1 point on a share nine times in ten, but another choice of orbitals often changes a share by 10 to 60% of itself, and typically moves a centre by 0.1 eV, or by 0.3 for an early metal's d and 0.7 for a metal's p."}, "notes": ["Our DFT code projects the states on free atoms' orbitals, made orthogonal by Löwdin's method, and our own script averages over energy, so counts and shares are approximate.", "A shell's centre is the mean energy of the middle 80% of its filled states, over all its element's atoms, and its marks are the means around their 10% and 90% points. Its count includes its share of the bonds, so a formally empty shell has one too.", "Energies are from the Fermi level, and states are counted down to −12 eV, or −17 for Al 3p. A shell may have gaps between its marks, so its centre is a mean and needn't be a level. Weight in a distant band can pull a mark far out, and the centre too.", "Densities of states are of both spins, and are converged to about 5%, except beside narrow peaks and in dips. Those at the Fermi level are averaged over about 0.1 eV, so beside a steep edge they take in its tail.", "The rest of the states lies in shells that aren't named, such as most elements' outer s, or in no orbital, as between the atoms. Most metals' empty p shells aren't projected on, so their neighbours' counts and shares take in part of that weight."], "structure": {"cell": {"a": 3.642}, "sites": [["Cu", "3c", 0, 0.5, 0.5], ["Al", "1a", 0, 0, 0]], "relaxed_in": "r²SCAN", "starting_structure": "an ordered model of a disordered alloy, made by putting other elements into a structure from the Materials Project or the Crystallography Open Database and relaxing it with the learned potential PET-OMat"}, "values": {"filled_shells": {"Cu 3d": {"electrons_per_atom": 9.7, "centre_eV": -3.53, "lower_mark_eV": -4.9, "upper_mark_eV": -2.4}, "Al 3p": {"electrons_per_atom": 2.7, "centre_eV": -4.11, "lower_mark_eV": -7.8, "upper_mark_eV": -0.5}}, "states_at_the_fermi_level_per_eV_per_atom": 0.28, "mean_states_per_eV_per_atom_in_ranges_from_the_fermi_level": {"−1.5 to 0 eV": 0.34, "−0.3 to 0 eV": 0.31, "0 to 0.3 eV": 0.28, "0 to 1.5 eV": 0.23}, "shares_at_the_fermi_level_percent": {"Al 3p": 43, "Cu 3d": 25, "the rest": 32}, "states_at_the_fermi_level_per_eV_per_atom_of_its_element": {"Cu 3d": 0.093, "Al 3p": 0.49}}, "ground_state": {"method": "r²SCAN", "program": "our DFT code", "energy_above_hull_meV_per_atom": 11, "magnetic_order": "none"}, "notes_on_the_results": {"notes": ["Within 1.5 eV of the Fermi level the density of states, per eV and atom and averaged over about 0.1 eV, is highest (0.42) at −1.10 eV. Within 1.5 eV of the Fermi level it is lowest (0.17) at the upper end of that range.", "The remaining notes are on the crystal's structure and ground state.", "The crystal lies 11 meV per atom above another structure of this formula, one from the Materials Project in space group Pmmn."]}, "run_times": {"this_property": ["Our DFT code, r²SCAN single point with density of states (4 atoms, 10×10×10 k-mesh, 18×18×18 k-mesh for the density of states): 12 s on 4 vCPUs (Intel Xeon)."]}}